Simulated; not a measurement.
{"formula": "Ag7Te3S", "space_group": "Cm", "property": "relaxed structure and formation energy", "method": {"name": "r²SCAN", "program": "dft", "known_error": "On compounds other than oxides and halides in our tests, it missed measured formation enthalpies by 0.06 eV per atom and volumes by 1.6% on average. Its competing phases and elements may have used any of our builds. Put on one zero, their energies agreed within 0.13 meV per atom in nine of ten, but about one magnetic run in fifty ended in another state."}, "notes": ["The values with spin–orbit coupling rest on a further run, with no atom moved. All the others leave it out.", "The hull is built from a list of measured and predicted phases of these elements, in the same method. Most of those were relaxed by a learned potential and then loosely by DFT, which in a few left the potential's cell as it was.", "In our tests the cohesive energies of 22 transition metals missed by 0.4 eV per atom on average, and a compound carries its elements' errors in proportion.", "The states at the Fermi level are averaged over about 0.1 eV.", "A label such as Ag1 counts that element's sites, in the structure's order.", "The formation energy is relative to fcc Ag, trigonal Te and orthorhombic S₈.", "Our list of phases has no other structure of this formula, so none was compared."], "structure": {"cell": {"a": 9.805, "b": 9.021, "c": 7.504, "beta": 126.49}, "sites": [["Ag", "2a", 0, 0, 0], ["Ag", "2a", 0.2869, 0, 0.5891], ["Ag", "2a", 0.6353, 0, 0.138], ["Ag", "4b", 0.207, 0.2317, 0.016], ["Ag", "4b", 0.4255, 0.2792, 0.5367], ["Te", "2a", 0.6284, 0, 0.7557], ["Te", "4b", 0.0754, 0.2445, 0.2841], ["S", "2a", 0.1229, 0, 0.766]], "relaxed_in": "r²SCAN", "before_relaxation": {"source": "a calculated one from the Alexandria database", "space_group": "Cm", "cell": {"a": 9.87, "b": 9.098, "c": 7.495, "beta": 126.3}, "sites": [["Ag", "2a", 0, 0, 0], ["Ag", "2a", 0.2889, 0, 0.586], ["Ag", "2a", 0.6439, 0, 0.1475], ["Ag", "4b", 0.2129, 0.2304, 0.0183], ["Ag", "4b", 0.4284, 0.2785, 0.5365], ["Te", "2a", 0.6314, 0, 0.7575], ["Te", "4b", 0.0786, 0.2443, 0.2879], ["S", "2a", 0.1241, 0, 0.7655]]}}, "values": {"formation_energy_eV_per_atom": -0.055, "energy_above_hull_meV_per_atom": 49, "cohesive_energy_eV_per_atom": 2.77, "band_gap_eV": 0.0, "states_at_fermi_level_per_eV_per_atom": 0.38, "unenhanced_sommerfeld_coefficient_mJ_per_K2_per_mol_of_atoms": 0.89, "density_g_per_cm3": 7.28, "volume_Å3_per_atom": 24.25, "magnetic_order": "none", "formation_energy_with_spin_orbit_eV_per_atom": -0.052, "band_gap_with_spin_orbit_eV": 0.0, "states_at_fermi_level_with_spin_orbit_per_eV_per_atom": 0.36, "dimensions_of_bonding": 3, "is_polar": true, "nearest_neighbours_Å": {"Ag–S": 2.59, "Ag–Te": 2.76}, "neighbours": {"Ag1": "1 S at 2.66 Å, 3 Te (2 at 2.84 and 1 at 2.95 Å) and 2 Ag at 2.87 Å [AgSTe₃ tetrahedron, angles 98 to 119°]", "Ag2": "1 S at 2.62 Å, 3 Te (1 at 2.79 and 2 at 2.96 Å) and 3 Ag (2 at 3.00 and 1 at 3.45 Å) [AgSTe₃, with angles of 92, 96, 117 and 135°]", "Ag3": "3 Te (2 at 2.76 and 1 at 2.83 Å) and 5 Ag (2 at 2.82, 2 at 3.30 and 1 at 3.45 Å)", "Ag4 and Ag5": "1 S at 2.59 Å, 4 Ag at 2.82 to 3.30 Å and 3 Te at 2.78 to 3.02 Å", "Te1": "7 Ag at 2.79 to 3.02 Å", "Te2": "7 Ag at 2.76 to 3.02 Å", "S": "6 Ag (4 at 2.59, 1 at 2.62 and 1 at 2.66 Å)"}, "lowest_mixture_of_other_formulas": [{"formula": "Ag2Te", "space_group": "P2_1/c", "share_of_atoms": 0.773, "formation_energy_eV_per_atom": -0.103, "structure_is_from": "our own calculations"}, {"formula": "Ag2S", "space_group": "Cmcm", "share_of_atoms": 0.136, "formation_energy_eV_per_atom": -0.125, "structure_is_from": "the Materials Project"}, {"formula": "Ag2TeS3", "space_group": "Cc", "share_of_atoms": 0.091, "formation_energy_eV_per_atom": -0.09, "structure_is_from": "the Materials Project"}], "energy_above_that_mixture_meV_per_atom": 49}, "notes_on_the_results": {"notes": ["DFT reaches this structure both by itself and after a learned potential has taken the relaxation's first steps. No distortion of lower symmetry was looked for, except any that an order of spins or orbitals brings, so the crystal may be unstable against one.", "Through their 3 Te and 1 S, Ag1, Ag2 and Ag4 each share edges with 5 Ag, and corners with 13 Ag (Ag–S/Te–Ag 76 to 173°). Through its 3 Te, Ag3 shares edges with 2 Ag, and corners with 14 Ag (Ag–Te–Ag 73 to 135°). Through its 3 Te and 1 S, Ag5 shares edges with 4 Ag, and corners with 15 Ag (Ag–Te/S–Ag 73 to 173°).", "No lower state came from starting with parallel spins."]}, "run_times": {"relaxation_and_ground_state": ["The learned potential PET-MAD, first guess at the structure, which DFT may not use (11 atoms): 15 s on 4 vCPUs (AMD EPYC).", "r²SCAN single point, 3 runs (11 atoms): from 24 s (120 k-points, light settings) to 28 s (36 k-points, spin-polarised) on 4 vCPUs (AMD EPYC), summing to 79 s.", "r²SCAN single point, 3 runs (11 atoms): from 11 s (120 k-points, spin-polarised, light settings) to 22 s (360 k-points) on 16 vCPUs (AMD EPYC), summing to 47 s.", "r²SCAN relaxation, 3 runs (11 atoms): from 11 s (60 k-points, 5 steps) to 47 s (147 k-points, 10 steps) on 16 vCPUs (AMD EPYC), summing to 87 s.", "r²SCAN single point with band energies (11 atoms, 180 k-points, bands at 227 k-points): 27 s on 16 vCPUs (AMD EPYC).", "r²SCAN single point with density of states (11 atoms, 75 k-points, 600-point k-mesh for the density of states): 23 s on 16 vCPUs (AMD EPYC).", "r²SCAN+SOC single point with density of states (11 atoms, 75 k-points, 600-point k-mesh for the density of states): 66 s on 16 vCPUs (AMD EPYC).", "Together these used 73 vCPU-minutes."]}}